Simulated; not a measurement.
{"formula": "B2S2O9", "space_group": "C2", "property": "Seebeck coefficient against doping and temperature", "of": {"carriers": "holes"}, "method": {"name": "Boltzmann equation at a constant relaxation time, on HSE06's bands with spin–orbit coupling, as our own script fitted them to its levels and r²SCAN's", "program": "The DFT code and BoltzTraP2 26.3.1", "known_error": "In our only tests with gaps over 1 eV in r²SCAN, on three oxides and TiCoSb, whose gaps reach 2.2 eV, it fell short of all 14 measured coefficients, typically by a third."}, "notes": ["BoltzTraP2 interpolated the bands from 182 k-points that symmetry leaves distinct, and misses further points near the edges by about 1 meV.", "Each mass is that of one parabolic band with as many holes and the same conductivity or Seebeck coefficient.", "The values without an axis are for grains of all orientations side by side. In so low a symmetry the axes are the conductivity's principal ones, which are found anew at each doping and temperature.", "While one sign of carrier conducts, the coefficient depends on how the relaxation time changes with energy, and not on its length. The second set of values has scattering in proportion to the density of states, which in doped crystals missed measurements by more, nearly always falling short, and sometimes had the wrong sign.", "Doping only moves the Fermi level in the static crystal's bands, which is crude at 10²¹ per cm³. Phonon drag and polarons are left out, and whether the crystal can be so doped or so heated isn't calculated.", "The remaining notes are on the crystal's structure and ground state.", "The gap in r²SCAN+rVV10 is typically 20 to 30% too narrow, by our tests."], "caution": "Some of these results are doubtful; see the notes after them.", "structure": {"cell": {"a": 7.769, "b": 4.151, "c": 8.459, "beta": 95.16}, "sites": [["B", "4c", 0.0019, 0, 0.8536], ["S", "4c", 0.1679, 0.4986, 0.7291], ["O", "2a", 0, 0.8552, 0], ["O", "4c", 0.0361, 0.7659, 0.7253], ["O", "4c", 0.1321, 0.2671, 0.8615], ["O", "4c", 0.166, 0.1614, 0.208], ["O", "4c", 0.1685, 0.3501, 0.5798]], "relaxed_in": "r²SCAN+rVV10", "starting_structure": "a calculated one from the Materials Project"}, "values": {"net_doping_per_cm3": [1e+18, 1e+19, 1e+20, 1e+21], "seebeck_coefficient_microvolt_per_K": {"300 K": [695, 497, 303, 134], "600 K": [795, 597, 399, 208], "900 K": [843, 644, 446, 250]}, "seebeck_coefficient_with_scattering_by_density_of_states_microvolt_per_K": {"300 K": [613, 416, 222, 54], "600 K": [719, 521, 323, 133], "900 K": [780, 581, 383, 188]}, "seebeck_coefficient_by_axis_microvolt_per_K": {"best conducting": {"300 K": [694, 496, 301, 130], "600 K": [787, 588, 391, 198], "900 K": [830, 632, 434, 237]}, "second": {"300 K": [686, 488, 293, 125], "600 K": [814, 616, 418, 227], "900 K": [860, 662, 463, 267]}, "third": {"300 K": [709, 511, 317, 152], "600 K": [792, 593, 396, 206], "900 K": [846, 648, 450, 255]}}, "conductivity_over_relaxation_time_1e18_per_ohm_m_s": {"300 K": [0.0086, 0.085, 0.84, 6.8], "600 K": [0.0049, 0.049, 0.48, 4.3], "900 K": [0.0032, 0.031, 0.31, 2.9]}, "conductivity_over_relaxation_time_by_axis_1e18_per_ohm_m_s": {"best conducting": {"300 K": [0.013, 0.13, 1.3, 10], "600 K": [0.0071, 0.071, 0.7, 6.2], "900 K": [0.0044, 0.044, 0.43, 4.0]}, "second": {"300 K": [0.0069, 0.069, 0.67, 5.2], "600 K": [0.0038, 0.038, 0.38, 3.5], "900 K": [0.0027, 0.027, 0.27, 2.5]}, "third": {"300 K": [0.0058, 0.058, 0.57, 5.0], "600 K": [0.0037, 0.037, 0.37, 3.2], "900 K": [0.0024, 0.024, 0.24, 2.2]}}, "fermi_level_below_the_valence_band_top_eV": {"300 K": [-0.14, -0.08, -0.02, 0.06], "600 K": [-0.36, -0.24, -0.12, 0.0], "900 K": [-0.61, -0.43, -0.25, -0.07]}, "conductivity_mass_in_electron_masses": {"300 K": [3.3, 3.3, 3.4, 4.1], "600 K": [5.8, 5.8, 5.8, 6.6], "900 K": [8.9, 8.9, 9.0, 9.7]}, "seebeck_mass_in_electron_masses": {"300 K": [4.8, 4.8, 4.8, 5.2], "600 K": [5.2, 5.2, 5.2, 5.1], "900 K": [5.0, 5.0, 5.0, 4.9]}, "highest_power_factor_over_relaxation_time_1e10_W_per_m_K2_s": {"300 K": 12, "600 K": 19, "900 K": 18}, "doping_at_that_power_factor_per_cm3": {"300 K": 8e+20, "600 K": 1e+21, "900 K": 1e+21}, "seebeck_coefficient_at_that_power_factor_microvolt_per_K": {"300 K": 151, "600 K": 208, "900 K": 250}, "gap_of_these_bands_eV": 9.09}, "ground_state": {"method": "r²SCAN+rVV10", "program": "dft", "energy_above_hull_meV_per_atom": 0, "magnetic_order": "none"}, "notes_on_the_results": {"notes": ["The bands are r²SCAN's, corrected by a fit to HSE06's own levels at 52 k-points. Near the edges the fit misses a point that is left out of it by about 3 meV, on average.", "The bands have a gap of 9.09 eV, against a gap of 7.76 eV in r²SCAN with spin–orbit coupling.", "Within 0.3 eV of their top, the valence bands have maxima at a point near k = (1, 0.31, 0) (2 valleys), at a point near k = (0.92, 0.06, 0.19) (one valley, 0.14 eV lower), at a point near k = (0.01, 0.28, −0.5) (2 valleys, 0.26 eV lower) and at the zone-boundary point k = (1, 0, −0.5) (one valley, 0.28 eV lower). Here k is in the reciprocal axes of the conventional cell. Valleys with a barrier of under 15 meV between them count as one.", "The highest power factor is sought among the dopings of 10¹⁷ to 10²¹ per cm³ that give the coefficient the carriers' own sign, and leave the Fermi level within 0.5 eV of the gap. At 600 and 900 K it is still rising at one of those limits."]}, "run_times": {"this_property": ["r²SCAN single point, 2 runs (13 atoms): 8 s (72 k-points) and 19 s (300 k-points) on 4 vCPUs (AMD EPYC).", "r²SCAN single point with band energies (13 atoms, 72 k-points, bands at 118 k-points): 10 s on 16 vCPUs (AMD EPYC).", "r²SCAN single point with band energies, 2 runs (13 atoms, 72 k-points): 11 s (bands at 20 k-points) and 11 s (bands at 15 k-points) on 4 vCPUs (AMD EPYC).", "r²SCAN+SOC single point with band energies, 5 runs (13 atoms, 72 k-points): from 8 s (bands at 5 k-points) to 23 s (bands at 115 k-points) on 16 vCPUs (AMD EPYC), summing to 72 s.", "Gaussian-process model of a hybrid's correction to the bands, 3 runs: 1 to 3 s each on 4 vCPUs (Intel Xeon), summing to 6 s.", "HSE06+SOC single point with band energies, 2 runs (13 atoms, 50 k-points, light settings): 83 s (bands at 19 k-points) and 90 s (bands at 15 k-points) on 16 vCPUs (AMD EPYC).", "BoltzTraP2, band interpolation and Boltzmann transport (13 atoms, 20 bands, 182 irreducible k-points): 11 s on 4 vCPUs (Intel Xeon).", "BoltzTraP2, band interpolation and search for valleys (13 atoms, 20 bands, 182 irreducible k-points): 4 s on 4 vCPUs (Intel Xeon).", "Together these used 73 vCPU-minutes."]}}